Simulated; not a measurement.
{"formula": "Li2CoAlO4", "space_group": "C2/m", "property": "effective masses", "method": {"name": "r²SCAN+U without spin–orbit coupling or phonons, as the bare bands' conductivity masses, averaged over each edge's carriers at 300 K", "program": "The DFT code and BoltzTraP2 26.3.1"}, "notes": ["A carrier's mass is the harmonic mean over directions.", "The distance to the next band is the least at one k-point, among the states within 0.1 eV of the edge.", "Coordinates of k are in the reciprocal axes of the conventional cell.", "The remaining notes are on the crystal's structure and ground state.", "In a compound of low-spin Fe, Co or Ni without moments, the gap in r²SCAN+U can be too wide as well as too narrow."], "caution": "Some of these results are doubtful; see the notes after them.", "values": {"electron_mass_mₑ": 2.0, "electron_masses_by_direction_mₑ": {"at 2° from the normal to the ab plane": 1.1, "along b": 1.9, "at 2° from a": 16}, "electron_density_of_states_mass_mₑ": 4.0, "effective_density_of_conduction_states_at_300_K_per_cm3": 2e+20, "conduction_bottom_at": "zone-boundary point k = (1, 0, −0.5)", "distance_to_the_next_conduction_band_eV": 0.41, "hole_mass_mₑ": 5.1, "hole_masses_by_direction_mₑ": {"along b": 4.0, "at 10° from c": 4.2, "at 10° from the normal to the bc plane": 10}, "hole_density_of_states_mass_mₑ": 5.7, "effective_density_of_valence_states_at_300_K_per_cm3": 3.4e+20, "valence_top_at": "zone-boundary point k = (1, 0, −0.5)", "distance_to_the_next_valence_band_eV": 0.23}, "structure": {"cell": {"a": 9.548, "b": 2.8, "c": 4.844, "beta": 99.77}, "sites": [["Li", "4i", 0.2555, 0, 0.7551], ["Co", "2a", 0, 0, 0], ["Al", "2d", 0, 0.5, 0.5], ["O", "4i", 0.1089, 0, 0.3733], ["O", "4i", 0.3911, 0, 0.1337]], "relaxed_in": "r²SCAN+U (U = 2.3 eV on Co)", "starting_structure": "a calculated one from the Materials Project"}, "ground_state": {"method": "r²SCAN+U", "program": "dft", "energy_above_hull_meV_per_atom": 0, "magnetic_order": "none"}, "notes_on_the_results": {"on_the_method": {"known_error": "We have no test on bands as narrow as its holes', whose masses depend strongly on the functional and the U, and whose real carriers often hop as small polarons."}}, "run_times": {"this_property": ["r²SCAN+U single point with band energies, 4 runs (8 atoms, 648 k-points): from 6 s (bands at 287 k-points) to 11 s (bands at 248 k-points) on 16 vCPUs (Intel Xeon), summing to 31 s.", "r²SCAN+U single point with band energies (8 atoms, 648 k-points, bands at 178 k-points): 16 s on 4 vCPUs (Intel Xeon).", "BoltzTraP2, band interpolation and Boltzmann transport (8 atoms, 4 bands, 685 irreducible k-points): 34 s on 4 vCPUs (AMD EPYC).", "Together these used 12 vCPU-minutes."]}}